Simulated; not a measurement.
{"material": "SrZr₀.₂₅Hf₀.₇₅O₃/BiSc₀.₇₅In₀.₂₅O₃ on SrZr₀.₂₅Hf₀.₇₅O₃(001)", "family": "junctions of perovskite oxides", "design": {"substrate": "SrZr0.25Hf0.75O3", "face": "001", "first": "SrZr0.25Hf0.75O3", "second": "BiSc0.75In0.25O3"}, "junction": "SrZr₀.₂₅Hf₀.₇₅O₃/BiSc₀.₇₅In₀.₂₅O₃ on SrZr₀.₂₅Hf₀.₇₅O₃(001)", "structure": "perovskite", "substrate": "SrZr₀.₂₅Hf₀.₇₅O₃", "face": "(001)", "method": {"program": "dft", "version": "0.2.0 for most permittivities and relaxations of superlattices", "settings": "PAW at 520 eV. Each layer is relaxed in r²SCAN as a strained bulk crystal. Its band edges are those of a dielectric-dependent hybrid, which is PBE0 with its share of exact exchange set once to the inverse of the layer's electronic permittivity in r²SCAN. r²SCAN adds the shifts from a finer k-mesh and from spin–orbit coupling. The potentials at the atoms of an r²SCAN superlattice line up the two layers, whose middles are held while the interfaces relax, and the barriers are the mean of its two interfaces'."}, "check_against_measurements": {"summary": "The barrier for holes was compared with five measured junctions (Schafranek et al., 2011; Treske et al., 2015; Baniecki et al., 2017; Kim et al., 2019; Hoffmann et al., 2026), which are too few for a verdict. Two of the five are photoemission values that their authors think 0.3 and 0.4 eV too small, and two more junctions were left out since laboratories disagree. Its mean error was 0.58 eV in a value, more than the measured values' mean size of 0.34 eV, and 0.43 eV in a change between two junctions, which beats predicting no change (0.73 eV) only through one of the five. Two barriers calculated as 1.1 eV were measured as 0.16 and 0.30 eV, and one calculated as −0.54 eV as 0.15 eV. HSE06, which hadn't been chosen beforehand, did better on the same five, with 0.37 eV in a value and 0.16 eV in a change. The barrier for electrons did worse than predicting no change, with a mean error of 1.2 eV on six junctions, whose values were derived from valence offsets and gaps, or from tunnelling fits that their authors call underestimates (Kim et al., 2017 and 2019; Cho et al., 2021). Alloys and the gaps are unchecked.", "properties": {"barrier for holes": {"bar": "missed, with too few cases, an error in a change of 0.43 eV, against a bar of 0.35 and 0.73 for predicting no change, and an error in a value of 0.58 eV, against a bar of 0.17", "least_change_taken_as_resolved": "0.75 eV"}}, "failed": {"barrier for electrons": "an error in a change of 0.83 eV, against a bar of 0.13 and 0.27 for predicting no change"}}, "warnings": "An alloy is one small ordered cell, the interfaces are undoped, and the atoms don't vibrate. Whether a layer could be grown, or would relax its strain, separate or take another structure, is untested. Each bulk layer keeps a centre of inversion, so a ferroelectric is calculated unpolarised. The superlattice's free planes can polarise. In five junctions with a titanate, barring their moves in the plane changed the r²SCAN line-up by up to 0.05 eV. Relaxed in the DFT code's r²SCAN, eleven alloys' lattice constants lay from 0.1% below to 0.8% above the interpolated ones, so an alloy's strains can be out by that much. Two B cations in equal amounts are in rock-salt order, whose gap may be far from a random alloy's. The layers share an AO plane at one interface and a BO₂ plane at the other, and the barriers are the mean of the two. Those planes leave no charge even where the cations' valences differ, so any electron gas is left out.", "definitions": "The barrier for electrons is the second layer's conduction edge less the first's, and that for holes is the first's valence edge less the second's. Of the four methods, the last is the result, and the only one that the check against measurements speaks of. The substrate only sets the lattice in the plane. Strain is positive under tension, against a lattice that in an alloy is interpolated linearly between calculated ones.", "barriers_from_the_first_layer_into_the_second_eV": {"r²SCAN": {"electrons": -0.801, "holes": -0.622}, "HSE06": {"electrons": -0.932, "holes": -0.886}, "dielectric-dependent hybrid": {"electrons": -1.162, "holes": -1.241}, "that hybrid with spin–orbit coupling": {"electrons": -1.648, "holes": -1.17}}, "calculated_alignment": "straddling (type I)", "layers": [{"material": "SrZr₀.₂₅Hf₀.₇₅O₃", "is_an_ordered_model_of_an_alloy": true, "strains_along_the_cell_vectors_in_the_plane_percent": [0.0, 0.0], "principal_strains_in_the_plane_percent": [0.0, 0.0], "strain_along_the_growth_percent": -0.09, "mean_bonds_A": {"Zr–O": 2.096, "Hf–O": 2.083}, "mean_B_O_B_angles_degrees": {"in the plane": 157.5, "across the plane": 156.9}, "electronic_permittivity_r2scan": 4.12, "share_of_exact_exchange": 0.243, "orbitals_of_the_edges_r2scan": {"valence": {"O 2p": 0.981, "Hf 5p": 0.007, "Hf 4f": 0.007}, "conduction": {"O 2p": 0.024, "Zr 4d": 0.425, "Hf 5d": 0.549}}, "gap_eV": {"r²SCAN": 4.602, "HSE06": 5.651, "dielectric-dependent hybrid": 6.347, "that hybrid with spin–orbit coupling": 6.275}, "structure_before_relaxing_A": {"symbols": ["O", "O", "O", "O", "O", "O", "O", "O", "O", "O", "O", "O", "Zr", "Hf", "Hf", "Hf", "Sr", "Sr", "Sr", "Sr"], "cell": [[5.788, 0.0, 0.0], [0.0, 5.788, 0.0], [0.0, 0.0, 8.185]], "positions": [[1.3023, 1.5917, -0.204637], [4.1963, 1.3023, 0.204637], [1.5917, 4.4857, -0.204637], [4.4857, 4.1963, 0.204637], [0.289383, 0.0, 2.04625], [2.604617, 2.894, 2.04625], [1.3023, 1.5917, 4.297137], [4.1963, 1.3023, 3.887863], [1.5917, 4.4857, 4.297137], [4.4857, 4.1963, 3.887863], [-0.289383, 0.0, 6.13875], [3.183383, 2.894, 6.13875], [0.0, 0.0, 0.0], [2.894, 2.894, 0.0], [0.0, 0.0, 4.0925], [2.894, 2.894, 4.0925], [2.894, 0.0, 2.04625], [0.0, 2.894, 2.04625], [2.894, 0.0, 6.13875], [0.0, 2.894, 6.13875]]}, "structure_after_relaxing_A": {"symbols": ["O", "O", "O", "O", "O", "O", "O", "O", "O", "O", "O", "O", "Zr", "Hf", "Hf", "Hf", "Sr", "Sr", "Sr", "Sr"], "cell": [[5.788, 0.0, 0.0], [0.0, 5.788, 0.0], [-0.001025, -0.002255, 8.177952]], "positions": [[1.249193, 1.653652, 7.873502], [4.131787, 1.248306, 0.302326], [1.655188, 4.53744, 7.875626], [4.537782, 4.132093, 0.304449], [0.410017, 0.091399, 2.053233], [2.48799, 2.98133, 2.045475], [1.266221, 1.627263, 4.392434], [4.160243, 1.26514, 3.787833], [1.626732, 4.520606, 4.390119], [4.520754, 4.158482, 3.785517], [5.376959, -0.093654, 6.124718], [3.298985, 2.804415, 6.132477], [0.0, 0.0, -0.0], [2.894, 2.894, 0.0], [-0.000512, -0.001127, 4.088976], [2.893488, 2.892873, 4.088976], [2.925196, -0.153431, 2.050136], [-0.031268, 2.741704, 2.050839], [2.861779, 0.151176, 6.127816], [0.030243, 3.044041, 6.127113]]}}, {"material": "BiSc₀.₇₅In₀.₂₅O₃", "is_an_ordered_model_of_an_alloy": true, "strains_along_the_cell_vectors_in_the_plane_percent": [1.17, 1.17], "principal_strains_in_the_plane_percent": [1.17, 1.17], "strain_along_the_growth_percent": -1.21, "mean_bonds_A": {"In–O": 2.183, "Sc–O": 2.135}, "mean_B_O_B_angles_degrees": {"in the plane": 143.0, "across the plane": 140.2}, "electronic_permittivity_r2scan": 5.96, "share_of_exact_exchange": 0.168, "orbitals_of_the_edges_r2scan": {"valence": {"O 2p": 0.773, "Sc 3d": 0.018, "Bi 6s": 0.176, "Bi 6p": 0.023}, "conduction": {"O 2s": 0.15, "O 2p": 0.141, "In 5s": 0.033, "Sc 4s": 0.015, "Sc 3d": 0.153, "Bi 6p": 0.503}}, "gap_eV": {"r²SCAN": 3.179, "HSE06": 3.832, "dielectric-dependent hybrid": 3.945, "that hybrid with spin–orbit coupling": 3.457}, "structure_before_relaxing_A": {"symbols": ["O", "O", "O", "O", "O", "O", "O", "O", "O", "O", "O", "O", "In", "Sc", "Sc", "Sc", "Bi", "Bi", "Bi", "Bi"], "cell": [[5.788, 0.0, 0.0], [0.0, 5.788, 0.0], [0.0, 0.0, 8.034674]], "positions": [[1.3023, 1.5917, -0.20086], [4.1963, 1.3023, 0.20086], [1.5917, 4.4857, -0.20086], [4.4857, 4.1963, 0.20086], [0.28941, 0.0, 2.008668], [2.60459, 2.894, 2.008668], [1.3023, 1.5917, 4.218197], [4.1963, 1.3023, 3.816477], [1.5917, 4.4857, 4.218197], [4.4857, 4.1963, 3.816477], [-0.28941, 0.0, 6.026005], [3.18341, 2.894, 6.026005], [0.0, 0.0, 0.0], [2.894, 2.894, 0.0], [0.0, 0.0, 4.017337], [2.894, 2.894, 4.017337], [2.894, 0.0, 2.008668], [0.0, 2.894, 2.008668], [2.894, 0.0, 6.026005], [0.0, 2.894, 6.026005]]}, "structure_after_relaxing_A": {"symbols": ["O", "O", "O", "O", "O", "O", "O", "O", "O", "O", "O", "O", "In", "Sc", "Sc", "Sc", "Bi", "Bi", "Bi", "Bi"], "cell": [[5.788, 0.0, 0.0], [0.0, 5.788, 0.0], [0.015228, -0.004216, 7.993412]], "positions": [[1.107951, 1.81472, 7.520985], [3.920131, 1.107781, 0.446648], [1.883097, 4.676002, 7.546764], [4.695277, 3.969064, 0.472426], [0.712056, 0.196901, 2.027455], [2.212394, 3.087508, 2.005235], [1.077108, 1.790089, 4.433454], [3.988204, 1.112288, 3.542775], [1.815023, 4.671495, 4.450637], [4.72612, 3.993695, 3.559957], [5.091172, -0.201118, 5.965957], [3.590834, 2.696276, 5.988177], [-0.0, 0.0, -0.0], [2.894, 2.894, -0.0], [0.007614, -0.002108, 3.996706], [2.901614, 2.891892, 3.996706], [2.942049, -0.207863, 2.00032], [-0.026632, 2.695115, 2.022297], [2.861179, 0.203647, 5.993092], [0.04186, 3.088669, 5.971115]]}}], "superlattice": {"thicknesses_A": {"BiSc₀.₇₅In₀.₂₅O₃": 22.0, "SrZr₀.₂₅Hf₀.₇₅O₃": 26.6}, "atoms_held": [1, 3, 6, 8, 11, 14, 17, 20, 23, 26, 29, 31, 34, 36, 39, 42, 45, 48, 51, 53, 56, 59, 63, 66, 70, 73, 76, 79, 82, 85, 89, 92, 95, 98, 102, 105, 108, 111, 115, 118], "structure_before_relaxing_A": {"symbols": ["O", "O", "O", "O", "O", "O", "O", "O", "O", "O", "O", "O", "O", "O", "O", "O", "O", "O", "O", "O", "O", "O", "O", "O", "O", "O", "O", "O", "O", "O", "O", "O", "O", "In", "In", "In", "Sc", "Sc", "Sc", "Sc", "Sc", "Sc", "Sc", "Sc", "Bi", "Bi", "Bi", "Bi", "Bi", "Bi", "Bi", "Bi", "Bi", "Bi", "Bi", "O", "O", "O", "O", "O", "O", "O", "O", "O", "O", "O", "O", "O", "O", "O", "O", "O", "O", "O", "O", "O", "O", "O", "O", "O", "O", "O", "O", "O", "O", "O", "O", "O", "O", "O", "O", "O", "O", "O", "Zr", "Zr", "Zr", "Hf", "Hf", "Hf", "Hf", "Hf", "Hf", "Hf", "Hf", "Hf", "Hf", "Sr", "Sr", "Sr", "Sr", "Sr", "Sr", "Sr", "Sr", "Sr", "Sr", "Sr", "Sr", "Sr"], "cell": [[5.788, 0.0, 0.0], [0.0, 5.788, 0.0], [0.038546, -0.018923, 48.560227]], "positions": [[1.131269, 1.800013, 48.0878], [1.107951, 1.81472, 7.520985], [1.123179, 1.810504, 15.514397], [3.935359, 1.103565, 8.44006], [3.950587, 1.099349, 16.433472], [1.906415, 4.661295, 48.113579], [1.883097, 4.676002, 7.546764], [1.898325, 4.671786, 15.540176], [4.710505, 3.964848, 8.465838], [4.725733, 3.960632, 16.45925], [0.712056, 0.196901, 2.027455], [0.727284, 0.192685, 10.020867], [0.742512, 0.188469, 18.014279], [2.212394, 3.087508, 2.005235], [2.227622, 3.083292, 9.998647], [2.24285, 3.079076, 17.992059], [1.077108, 1.790089, 4.433454], [1.092336, 1.785873, 12.426866], [1.107564, 1.781657, 20.420278], [3.988204, 1.112288, 3.542775], [4.003432, 1.108072, 11.536187], [4.01866, 1.103856, 19.529599], [1.815023, 4.671495, 4.450637], [1.830251, 4.667279, 12.444049], [1.845479, 4.663063, 20.437461], [4.72612, 3.993695, 3.559957], [4.741348, 3.989479, 11.553369], [4.756576, 3.985263, 19.546781], [5.091172, 5.586882, 5.965957], [5.1064, 5.582666, 13.959369], [3.590834, 2.696276, 5.988177], [3.606062, 2.69206, 13.981589], [3.62129, 2.687844, 21.975001], [0.0, 0.0, 0.0], [0.015228, 5.783784, 7.993412], [0.030456, 5.779568, 15.986824], [2.909228, 2.889784, 7.993412], [2.924456, 2.885568, 15.986824], [0.007614, 5.785892, 3.996706], [0.022842, 5.781676, 11.990118], [0.03807, 5.77746, 19.98353], [2.901614, 2.891892, 3.996706], [2.916842, 2.887676, 11.990118], [2.93207, 2.88346, 19.98353], [2.942049, 5.580137, 2.00032], [2.957277, 5.575921, 9.993732], [2.972505, 5.571705, 17.987144], [5.761368, 2.695115, 2.022297], [5.776596, 2.690899, 10.015709], [5.791824, 2.686683, 18.009121], [2.861179, 0.203647, 5.993092], [2.876407, 0.199431, 13.986504], [0.04186, 3.088669, 5.971115], [0.057088, 3.084453, 13.964527], [0.072316, 3.080237, 21.957939], [1.291839, 1.643749, 23.721921], [1.290814, 1.641494, 31.899873], [1.289789, 1.639239, 40.077825], [4.173408, 1.236148, 24.328697], [4.172383, 1.233893, 32.506649], [4.171358, 1.231638, 40.684601], [4.131787, 1.248306, 0.302326], [1.697834, 4.527537, 23.724045], [1.696809, 4.525282, 31.901997], [1.695784, 4.523027, 40.079949], [4.579403, 4.119935, 24.33082], [4.578378, 4.11768, 32.508772], [4.577353, 4.115425, 40.686724], [4.537782, 4.132093, 0.304449], [0.451638, 0.079241, 26.079604], [0.450613, 0.076986, 34.257556], [0.449588, 0.074731, 42.435508], [2.529611, 2.969172, 26.071846], [2.528586, 2.966917, 34.249798], [2.527561, 2.964662, 42.42775], [1.307842, 1.615105, 28.418805], [1.306817, 1.61285, 36.596757], [1.305792, 1.610595, 44.774709], [4.201864, 1.252982, 27.814204], [4.200839, 1.250727, 35.992156], [4.199814, 1.248472, 44.170108], [1.668353, 4.508448, 28.41649], [1.667328, 4.506193, 36.594442], [1.666303, 4.503938, 44.772394], [4.562375, 4.146324, 27.811888], [4.56135, 4.144069, 35.98984], [4.560325, 4.141814, 44.167792], [5.419605, 5.684443, 21.973137], [5.41858, 5.682188, 30.151089], [5.417555, 5.679933, 38.329041], [5.41653, 5.677678, 46.506993], [3.340606, 2.792257, 30.158848], [3.339581, 2.790002, 38.3368], [3.338556, 2.787747, 46.514752], [0.041621, 5.775842, 24.026371], [0.040596, 5.773587, 32.204323], [0.039571, 5.771332, 40.382275], [2.935621, 2.881842, 24.026371], [2.934596, 2.879587, 32.204323], [2.933571, 2.877332, 40.382275], [2.894, 2.894, 0.0], [0.041109, 5.774715, 28.115347], [0.040084, 5.77246, 36.293299], [0.039059, 5.770205, 44.471251], [2.935109, 2.880715, 28.115347], [2.934084, 2.87846, 36.293299], [2.933059, 2.876205, 44.471251], [2.966817, 5.622411, 26.076507], [2.965792, 5.620156, 34.254459], [2.964767, 5.617901, 42.432411], [5.798353, 2.729546, 26.07721], [5.797328, 2.727291, 34.255162], [5.796303, 2.725036, 42.433114], [2.904425, 0.141273, 21.976235], [2.9034, 0.139018, 30.154187], [2.902375, 0.136763, 38.332139], [2.90135, 0.134508, 46.510091], [0.071864, 3.031883, 30.153484], [0.070839, 3.029628, 38.331436], [0.069814, 3.027373, 46.509388]]}, "structure_after_relaxing_A": {"symbols": ["O", "O", "O", "O", "O", "O", "O", "O", "O", "O", "O", "O", "O", "O", "O", "O", "O", "O", "O", "O", "O", "O", "O", "O", "O", "O", "O", "O", "O", "O", "O", "O", "O", "In", "In", "In", "Sc", "Sc", "Sc", "Sc", "Sc", "Sc", "Sc", "Sc", "Bi", "Bi", "Bi", "Bi", "Bi", "Bi", "Bi", "Bi", "Bi", "Bi", "Bi", "O", "O", "O", "O", "O", "O", "O", "O", "O", "O", "O", "O", "O", "O", "O", "O", "O", "O", "O", "O", "O", "O", "O", "O", "O", "O", "O", "O", "O", "O", "O", "O", "O", "O", "O", "O", "O", "O", "O", "Zr", "Zr", "Zr", "Hf", "Hf", "Hf", "Hf", "Hf", "Hf", "Hf", "Hf", "Hf", "Hf", "Sr", "Sr", "Sr", "Sr", "Sr", "Sr", "Sr", "Sr", "Sr", "Sr", "Sr", "Sr", "Sr"], "cell": [[5.788, 0.0, 0.0], [0.0, 5.788, 0.0], [0.038546, -0.018923, 48.560227]], "positions": [[1.222491, 1.762273, 48.217039], [1.107951, 1.81472, 7.520985], [1.100225, 1.820671, 15.528936], [3.935359, 1.103565, 8.44006], [3.931132, 1.088757, 16.438261], [1.874564, 4.614345, 48.251795], [1.883097, 4.676002, 7.546764], [1.888059, 4.668919, 15.529741], [4.710505, 3.964848, 8.465838], [4.71251, 3.972874, 16.491161], [0.694443, 0.209968, 2.046888], [0.727284, 0.192685, 10.020867], [0.735088, 0.236965, 17.995578], [2.254993, 3.066783, 2.02244], [2.227622, 3.083292, 9.998647], [2.252479, 3.041519, 17.973391], [1.076982, 1.792667, 4.430222], [1.092336, 1.785873, 12.426866], [1.1172, 1.754002, 20.361823], [4.008589, 1.124504, 3.526351], [4.003432, 1.108072, 11.536187], [3.983031, 1.056335, 19.564337], [1.825962, 4.676132, 4.444214], [1.830251, 4.667279, 12.444049], [1.669764, 4.53278, 20.408302], [4.725762, 3.989614, 3.558787], [4.741348, 3.989479, 11.553369], [4.789295, 3.901785, 19.723715], [5.086044, 5.588115, 5.969998], [5.1064, 5.582666, 13.959369], [3.597181, 2.694032, 5.994123], [3.606062, 2.69206, 13.981589], [3.502126, 2.775677, 21.993254], [0.027948, -0.010365, -0.019392], [0.015228, 5.783784, 7.993412], [0.022694, 5.769693, 15.980272], [2.909228, 2.889784, 7.993412], [2.934016, 2.900727, 15.989031], [-0.000837, 5.777938, 3.998825], [0.022842, 5.781676, 11.990118], [0.05263, 5.804194, 20.003284], [2.920176, 2.895622, 4.006494], [2.916842, 2.887676, 11.990118], [2.868267, 2.876072, 20.002506], [2.919166, 5.591938, 1.98149], [2.957277, 5.575921, 9.993732], [2.967231, 5.608921, 17.989743], [5.758301, 2.661403, 2.012006], [5.776596, 2.690899, 10.015709], [5.843423, 2.65219, 18.028733], [2.858157, 0.20172, 5.993805], [2.876407, 0.199431, 13.986504], [0.047146, 3.083739, 5.964995], [0.057088, 3.084453, 13.964527], [0.007681, 3.243867, 21.767029], [1.336743, 1.62162, 23.681376], [1.290814, 1.641494, 31.899873], [1.290606, 1.639012, 40.075974], [4.203621, 1.274298, 24.374937], [4.172383, 1.233893, 32.506649], [4.172016, 1.236006, 40.683236], [3.977118, 1.150908, 0.445422], [1.693772, 4.53152, 23.735899], [1.696809, 4.525282, 31.901997], [1.693336, 4.522524, 40.07976], [4.534526, 4.183038, 24.417974], [4.578378, 4.11768, 32.508772], [4.572493, 4.119227, 40.685873], [4.657096, 3.96445, 0.429299], [0.470161, 0.096968, 26.086083], [0.450613, 0.076986, 34.257556], [0.448092, 0.077714, 42.433685], [2.517148, 2.95562, 26.075028], [2.528586, 2.966917, 34.249798], [2.52304, 2.963011, 42.424889], [1.317581, 1.613178, 28.436334], [1.306817, 1.61285, 36.596757], [1.306069, 1.617789, 44.769836], [4.213096, 1.266725, 27.821776], [4.200839, 1.250727, 35.992156], [4.198015, 1.259052, 44.158433], [1.664641, 4.507305, 28.420003], [1.667328, 4.506193, 36.594442], [1.666542, 4.506231, 44.762472], [4.556894, 4.160342, 27.812444], [4.56135, 4.144069, 35.98984], [4.552255, 4.146717, 44.150053], [5.341219, 5.556453, 21.995191], [5.418368, 5.683222, 30.153743], [5.417555, 5.679933, 38.329041], [5.377943, 5.642159, 46.480621], [3.343474, 2.797786, 30.161506], [3.339581, 2.790002, 38.3368], [3.360752, 2.768093, 46.524434], [0.03672, 5.801274, 24.04981], [0.040596, 5.773587, 32.204323], [0.038568, 5.772491, 40.382753], [2.941645, 2.900447, 24.040101], [2.934596, 2.879587, 32.204323], [2.932736, 2.878568, 40.376157], [2.843772, 2.896325, -0.033901], [0.045249, 5.782581, 28.119989], [0.040084, 5.77246, 36.293299], [0.030962, 5.779987, 44.47748], [2.934897, 2.885069, 28.117876], [2.934084, 2.87846, 36.293299], [2.930409, 2.885293, 44.453251], [2.977844, 5.634523, 26.084956], [2.965792, 5.620156, 34.254459], [2.960848, 5.622898, 42.423973], [5.792111, 2.749558, 26.075773], [5.797328, 2.727291, 34.255162], [5.793505, 2.727278, 42.425154], [2.876281, 0.196549, 22.016405], [2.904595, 0.140732, 30.154381], [2.902375, 0.136763, 38.332139], [2.899107, 0.165138, 46.466456], [0.072001, 3.03431, 30.153929], [0.070839, 3.029628, 38.331436], [0.059082, 3.069688, 46.474189]]}}, "run_times": ["r²SCAN relaxation of a strained layer in the DFT code, 4 runs (20 atoms): 48 to 198 s each on 16 vCPUs (AMD EPYC, Intel Xeon).", "r²SCAN bands and permittivity of a strained layer in the DFT code, 2 runs (20 atoms): 127 to 188 s each on 16 vCPUs (AMD EPYC, Intel Xeon).", "r²SCAN, HSE06, dielectric-dependent hybrid and spin–orbit levels of a strained layer in the DFT code, 2 runs (20 atoms): 160 to 263 s each on 16 vCPUs (AMD EPYC, Intel Xeon).", "r²SCAN relaxation of the superlattice (120 atoms): 316 s on 16 vCPUs (Intel Xeon)."]}